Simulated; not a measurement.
{"title": "Se in place of Sb, by its depth in GaSb(110)", "sort": "surface segregation", "process": "epitaxy on GaSb from the vapour, or its doping, pretreatment or contamination", "equation": "Se (deep) + Sb (shallow) → Se (shallow) + Sb (deep)", "surface": "GaSb(110): unreconstructed, and the face of cleavage rather than the usual one of growth. It is clean.", "series": [{"series": "surface segregation, as the dopant changes (its sublattice: anion sites; crystal: GaSb; face: (110); cover: none)", "what_changes": "the dopant", "here": "Se"}, {"series": "surface segregation, as the crystal changes (dopant: Se; its sublattice: anion sites; face: (110); cover: none)", "what_changes": "the crystal", "here": "GaSb"}], "method": {"slab": "The slab has 9 atomic layers, and was built at the bulk's r²SCAN+rVV10 lattice constants. Its lowest layer is held, as is the underside's ending of H. The top's reconstruction and cover were chosen, and weren't tested against others. The dopant was relaxed from the lattice's sites, and from those with four neighbours in the lattice also with one bond stretched. No other form, such as an interstitial, was searched for. For this record DFT relaxed all but the 24 held atoms of the slab's 120 (Ga₅₄Sb₅₃H₁₂Se), in a periodic cell of 12.95 by 12.21 Å at 90° (1.58 nm²) that is 32.5 Å high.", "dft": "Plane-wave PAW DFT in our DFT code, with a cutoff of 510 eV (around which the plane waves fade out), a 2×2 mesh of k-points shifted from Γ by 0.5 and 0.5 of a step, Gaussian smearing of 0.02 eV and a dipole correction. Structures were converged on r²SCAN+rVV10's own forces, to 0.03 eV/Å unless a doubt says otherwise, by our optimiser, in which a learned potential only chooses the next point. Each energy is then a single point with a search for lower electronic states, magnetic ones included. The values in HSE06-D3(BJ), rev-vdW-DF2 and RPBE are such single points on r²SCAN+rVV10's structures, and not those methods' own minima or saddles. RPBE has no dispersion term, so can put a state that dispersion binds, as it does a large adsorbed molecule, far too high. The values on a finer k-mesh are single points on the same structures.", "search": "Each slab was relaxed by DFT from the built lattice, with no search for rebuilt forms, so a lower form may exist.", "warnings": "The optimiser's points go through the program's interface for dynamics, which can warn of a trajectory's energy whenever the search jumps to an unrelated structure. A real change of electronic state at a given structure shows against its single point, and is then listed as a doubt."}, "known_errors": ["This sort of step missed our check against measurements. Against 6 measured segregation enthalpies on Si(001) and Ge(001), r²SCAN+rVV10 was off by 0.29 eV on average (53% of their mean size), and too low in 4. On the same structures the error was 0.30 eV (53%) in HSE06-D3(BJ), 0.26 eV (47%) in rev-vdW-DF2, 0.28 eV (51%) in RPBE. Of 9 differences over 0.3 eV between those cases, r²SCAN+rVV10 had the right sign in 8, and was off by 0.39 eV (72%) on average. The references are all one laboratory's, from growth that may not have reached equilibrium, and no compound was checked.", "On our structures, mostly of non-metals, VASP's single points repeated 133 of r²SCAN+rVV10's barriers to 0.008 eV on average (1% of their mean size), and 159 reaction energies to 0.012 eV (1%). A finer k-mesh moved such values by under 0.01 eV on average (under 1%), and by 0.17 eV at most.", "Segregation energies can depend more on the k-mesh than that average, where the dopant gives a carrier. A dopant can also give its carrier to the surface's own states, and its energy then needn't have levelled off by the deep reference's layer.", "Energies are electronic ones, extrapolated to no smearing, with no zero-point, thermal or entropy terms and no spin–orbit coupling. They hold for this slab and coverage, and the slab's size wasn't varied for this case."], "doubts": ["Some of these results are doubtful; see the notes after them."], "values": [{"quantity": "segregation energy to the top atomic layer", "definition": "The neutral slab's energy with the Se atom there, less that with it in the sixth atomic layer, so it's negative where the shallower site is favoured. There is one Se atom to 158 Å² of the face, so neither state is the dilute bulk's. A state whose carrier was spread out was also relaxed from the structure and moments of one in which it's trapped.", "eV": {"r²SCAN+rVV10": -0.81, "HSE06-D3(BJ)": -0.99, "rev-vdW-DF2": -0.52, "RPBE": -0.53, "r²SCAN+rVV10 on a finer k-mesh": -0.72}, "agreement": "The slab's 3 methods with dispersion agree on the sign, and span 0.47 eV, or 58% of r²SCAN+rVV10's value. RPBE, without dispersion, has the same sign as r²SCAN+rVV10."}, {"quantity": "segregation energy to the second atomic layer", "definition": "As for the value before, at this site.", "eV": {"r²SCAN+rVV10": -0.35, "HSE06-D3(BJ)": -0.44, "rev-vdW-DF2": -0.18, "RPBE": -0.19, "r²SCAN+rVV10 on a finer k-mesh": -0.25}, "agreement": "The slab's 3 methods with dispersion agree on the sign, and span 0.26 eV, or 74% of r²SCAN+rVV10's value. RPBE, without dispersion, has the same sign as r²SCAN+rVV10."}, {"quantity": "segregation energy to the third atomic layer", "definition": "As for the value before, at this site.", "eV": {"r²SCAN+rVV10": -0.07, "HSE06-D3(BJ)": -0.09, "rev-vdW-DF2": 0.0, "RPBE": 0.03, "r²SCAN+rVV10 on a finer k-mesh": -0.03}, "agreement": "The slab's 3 methods with dispersion span 0.09 eV."}, {"quantity": "segregation energy to the fourth atomic layer", "definition": "As for the value before, at this site.", "eV": {"r²SCAN+rVV10": -0.16, "HSE06-D3(BJ)": -0.21, "rev-vdW-DF2": -0.07, "RPBE": -0.06, "r²SCAN+rVV10 on a finer k-mesh": -0.13}, "agreement": "The slab's 3 methods with dispersion agree on the sign, and span 0.14 eV, or 87% of r²SCAN+rVV10's value. RPBE, without dispersion, has the same sign as r²SCAN+rVV10."}], "states": {"about": "All of these are r²SCAN+rVV10's, unless a key names another method. An atom's number is its place in the cell, and a bonded neighbour is any atom within about 1.3 times the sum of the covalent radii, which at a saddle can be a mere contact. Atoms' moments are Hirshfeld's. A slab's gap and edges are those of the whole thin slab at its k-points, surface states and underside included, so they aren't the material's own. Those points omit Γ, so they can overstate even the slab's gap, and serve only to compare states. The dipole is the whole cell's, and is positive where its positive end is on top.", "each": [{"state": "Se in the top atomic layer", "formula": "Ga₅₄Sb₅₃H₁₂Se", "forms_relaxed_by_dft": 1, "bonded_neighbours_Å": {"Se4": "Ga7 2.45, Ga16 2.47, Ga8 2.66"}, "bader_charges_e": {"Se4": -0.78}, "moments_muB": {"cell": 1.0, "Ga8": 0.44, "Sb5": 0.14}, "gap_eV": {"r²SCAN+rVV10": 0.74, "HSE06-D3(BJ)": 0.96}, "band_edges_from_the_vacuum_eV": {"r²SCAN+rVV10": {"highest_filled": -4.57, "lowest_empty": -3.83}, "HSE06-D3(BJ)": {"highest_filled": -4.61, "lowest_empty": -3.65}}, "dipole_e_Å": 0.0, "positions_Å": "Se4 2.10 4.41 24.49; Ga7 -0.04 5.53 24.06; Ga8 4.30 5.89 24.65; Ga16 2.14 2.98 22.47"}, {"state": "Se in the second atomic layer", "formula": "Ga₅₄Sb₅₃H₁₂Se", "forms_relaxed_by_dft": 2, "bonded_neighbours_Å": {"Se20": "Ga32 2.53, Ga23 2.58, Ga22 2.58, Ga8 2.66"}, "bader_charges_e": {"Se20": -0.8}, "moments_muB": {"cell": 1.0, "Ga8": 0.42, "Sb4": 0.12, "Sb5": 0.12}, "gap_eV": {"r²SCAN+rVV10": 0.65, "HSE06-D3(BJ)": 0.88}, "band_edges_from_the_vacuum_eV": {"r²SCAN+rVV10": {"highest_filled": -4.53, "lowest_empty": -3.88}, "HSE06-D3(BJ)": {"highest_filled": -4.57, "lowest_empty": -3.68}}, "dipole_e_Å": -0.1, "positions_Å": "Ga8 4.32 6.10 24.56; Se20 4.32 7.55 22.33; Ga22 2.21 9.04 22.49; Ga23 6.42 9.04 22.49; Ga32 4.32 6.03 20.30"}, {"state": "Se in the third atomic layer", "formula": "Ga₅₄Sb₅₃H₁₂Se", "forms_relaxed_by_dft": 2, "bonded_neighbours_Å": {"Se28": "Ga40 2.58, Ga31 2.62, Ga32 2.63, Ga16 2.64"}, "bader_charges_e": {"Se28": -0.78}, "moments_muB": {"cell": 1.0, "Ga3": 0.24}, "gap_eV": {"r²SCAN+rVV10": 0.18, "HSE06-D3(BJ)": 0.25}, "band_edges_from_the_vacuum_eV": {"r²SCAN+rVV10": {"highest_filled": -4.0, "lowest_empty": -3.82}, "HSE06-D3(BJ)": {"highest_filled": -3.87, "lowest_empty": -3.62}}, "dipole_e_Å": -0.08, "positions_Å": "Ga16 2.16 2.96 22.52; Se28 2.16 4.43 20.32; Ga31 0.03 5.96 20.32; Ga32 4.29 5.96 20.32; Ga40 2.16 2.96 18.20"}, {"state": "Se in the fourth atomic layer", "formula": "Ga₅₄Sb₅₃H₁₂Se", "forms_relaxed_by_dft": 2, "bonded_neighbours_Å": {"Se44": "Ga56 2.57, Ga46 2.60, Ga47 2.60, Ga32 2.67"}, "bader_charges_e": {"Se44": -0.78}, "moments_muB": {"cell": 1.0, "Ga8": 0.18}, "gap_eV": {"r²SCAN+rVV10": 0.2, "HSE06-D3(BJ)": 0.31}, "band_edges_from_the_vacuum_eV": {"r²SCAN+rVV10": {"highest_filled": -4.1, "lowest_empty": -3.9}, "HSE06-D3(BJ)": {"highest_filled": -4.01, "lowest_empty": -3.7}}, "dipole_e_Å": -0.19, "positions_Å": "Ga32 4.32 6.02 20.28; Se44 4.32 7.57 18.10; Ga46 2.18 9.05 18.16; Ga47 6.45 9.05 18.16; Ga56 4.32 6.04 16.03"}, {"state": "Se in the sixth atomic layer", "formula": "Ga₅₄Sb₅₃H₁₂Se", "forms_relaxed_by_dft": 3, "bonded_neighbours_Å": {"Se68": "Ga80 2.58, Ga70 2.61, Ga71 2.62, Ga56 2.62"}, "bader_charges_e": {"Se68": -0.76}, "moments_muB": {"cell": 1.0}, "gap_eV": {"r²SCAN+rVV10": 0.08, "HSE06-D3(BJ)": 0.15}, "band_edges_from_the_vacuum_eV": {"HSE06-D3(BJ)": {"highest_filled": -3.74, "lowest_empty": -3.59}}, "dipole_e_Å": -0.14, "positions_Å": "Ga56 4.32 6.02 15.98; Se68 4.32 7.53 13.84; Ga70 2.18 9.04 13.84; Ga71 6.45 9.04 13.84; Ga80 4.32 6.03 11.74"}]}, "notes_on_the_results": {"doubts": ["In the deep reference the dopant's carrier is spread out, while with the dopant in some shallower sites it's trapped on one other atom. Those values include that trapping, which a hybrid tends to favour."]}, "run_times": ["r²SCAN+rVV10 relaxation in our DFT code, with the learned potential PET-MAD choosing the steps, 10 runs (120 atoms): 419 to 1,342 s each on 32 vCPUs (AMD EPYC, Intel Xeon).", "r²SCAN+rVV10 single point in our DFT code, with a search for lower electronic states, 10 runs (120 atoms): 180 to 709 s each on 32 vCPUs (AMD EPYC, Intel Xeon).", "rev-vdW-DF2 single point in our DFT code, with a search for lower electronic states, 5 runs (120 atoms): 151 to 539 s each on 32 vCPUs (AMD EPYC, Intel Xeon).", "RPBE single point in our DFT code, with a search for lower electronic states, 5 runs (120 atoms): 137 to 869 s each on 32 vCPUs (AMD EPYC, Intel Xeon).", "HSE06-D3(BJ) single point in our DFT code, with a search for lower electronic states, 5 runs (120 atoms): 42 to 48 s each on one H100.", "r²SCAN+rVV10 single point in our DFT code, with a search for lower electronic states, 5 runs (120 atoms): 776 to 1,848 s each on 60 vCPUs (AMD EPYC)."]}